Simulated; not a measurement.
{"formula": "MgScSe2", "space_group": "R-3m", "property": "optical response and colour of a metal", "method": {"name": "r²SCAN", "program": "dft", "known_error": "In our tests on 21 metals, its reflectance near 633 nm missed the measured one by 4 percentage points in the median, but by 19 to 28 in copper, TiN and AuAl₂, and in an earlier test by 38 in VN."}, "notes": ["The spectrum is that of independent particles, without local fields or spin–orbit coupling. The free electrons' damping isn't calculated, but taken as 0.1 eV. The transitions between bands are smeared by 0.1 eV, and their lifetimes, which would smooth peaks and dips, are left out.", "A reflectance is a flat surface's at normal incidence, and the colour is that of its mirror reflection in daylight. They and ε are means over polarisations. The film is free-standing and has that mean ε, and the sunlight is AM1.5G. The sphere is far smaller than the wavelength, and a value for a range is a mean over photon energy. The dip is the lowest clear local minimum from 390 to 750 nm, and its place is only rough.", "The lowest plasmon is taken as the first energy at which ε₁ rises through zero with an ε₂ under 2, or under 5 if that zero is sharp. The strongest peak of energy loss can lie far higher. Over 8 eV ε₁ often grazes zero, so the plasmon can be many eV wide, and another zero could have counted. Its energy hasn't been tested against measurement."], "structure": {"cell": {"a": 3.809, "c": 19.557}, "sites": [["Mg", "3a", 0, 0, 0], ["Sc", "3b", 0, 0, 0.5], ["Se", "6c", 0, 0, 0.252]], "relaxed_in": "r²SCAN", "starting_structure": "a calculated one from the Alexandria database"}, "values": {"unscreened_plasma_energy_of_free_electrons_eV": 3.51, "least_unscreened_plasma_energy_over_polarisations_eV": 2.68, "polarisation_of_plasmon_and_onset": "across c", "lowest_plasmon_eV": 17.79, "interband_onset_eV": null, "reflectance_percent": {"450 nm": 19, "550 nm": 13, "633 nm": 10, "650 nm": 11}, "permittivity_at_633_nm": {"ε1": 3.0, "ε2": 1.6}, "dip_in_reflectance": {"wavelength_nm": 630, "reflectance_percent": 10}, "interband_ε2": {"0.5 eV": 11, "0.75 eV": 4.2, "1 eV": 3.3, "1.25 eV": 2.4, "1.5 eV": 2.0, "2 eV": 1.4, "3 eV": 1.3, "5 eV": 8.9}, "colour_CIELAB": {"L*": 43, "a*": 0, "b*": -12, "C*": 12}, "sunlight_absorbed_by_an_opaque_piece_percent": 68, "daylight_through_a_10_nm_film_percent": 84, "width_of_hyperbolic_range_eV": 0.31, "absorption_of_a_small_sphere_in_water_um2_per_um3": {"400 to 700 nm": 5.7, "700 to 1350 nm": 19}, "mean_interband_ε2_from_800_to_2500_nm": 3.8}, "ground_state": {"method": "r²SCAN", "program": "dft", "energy_above_hull_meV_per_atom": 95, "magnetic_order": "none"}, "notes_on_the_results": {"notes": ["The free electrons' plasma energy is 3.51 eV (3.9 across c and 2.7 along c). The plasmon is given for light polarised across c, where the crystal conducts best. That polarisation's ε₁ first rises through zero at 1.68 eV, but with an ε₂ of 2.4 that is too damped to count as a plasmon. With such a loss a zero counts only if its width is under a fifth of its energy, and this one's width is 0.85 eV. The lowest zero that is sharp, or has little loss, is the plasmon at 17.79 eV.", "Up to 8 eV, the mean ε₂ of the transitions between bands has local peaks of 12 at 0.4 eV, 6.7 at 3.6 eV, 11 at 5.6 eV and 8.0 at 7.7 eV. For light polarised across c, the ε₂ of the transitions between bands is already over 1 at 0.3 eV, the lowest energy that is looked at, so no onset is given. But it falls under 1 higher up. Counting only energies below 5 eV, it stays there longest from 2.87 eV, and that stretch ends at 3.22 eV. A clear window, in which it stays under 1 just above the plasmon, is looked for only where the plasmon lies under 5 eV.", "At 633 nm, by axis, ε is 1.6 + 1.3i across c and 5.8 + 2.3i along c. Depending on the polarisation, it reflects 6% across c and 19% along c, a contrast of 13 points.", "Between 0.5 and 5 eV, a small sphere of it in water absorbs with its most prominent peak at 1.39 eV, where its cross-section for each volume is 32 μm² per μm³ and ε is −2.8 + 3.0i for the polarisation that absorbs most. The sphere's plasmon needs ε₁ near −3.5 and a small ε₂.", "From 1.05 eV to 1.36 eV the crystal is hyperbolic: ε₁ is negative for one polarisation and positive for another, and in both larger in size than ε₂. The loss matters least at 1.11 eV, where ε is −7.2 + 5.0i across c and 2.7 + 1.8i along c. Its lower end is set by the positive ε₁, and just beyond it ε is 1.9 + 1.9i along c. Its upper end is set by the negative ε₁, and just beyond it ε is −3.0 + 3.1i across c."]}, "run_times": {"this_property": ["r²SCAN single point with independent-particle optics (4 atoms, 864 k-points, 57 bands, k·p interpolation between the k-points): 66 s on 4 vCPUs (Intel Xeon)."]}}